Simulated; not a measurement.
{"formula": "Ba", "space_group": "Im-3m", "property": "relaxed structure and ground state", "method": {"name": "vdW-DF-cx", "program": "VASP 6.6.1", "in_general": "The crystal is relaxed with density functional theory in VASP, a plane-wave PAW code, using vdW-DF-cx, a nonlocal van der Waals functional, with spin. DFT starts from a learned potential's guess (PET-MAD or PET-OMat) where that lies near the starting structure, and from the starting structure too where the guess goes far. A few collinear magnetic orders are tried wherever a moment survives, and the relaxation keeps the starting symmetry unless such an order lowers it. All this is at 0 K, for perfectly ordered crystals, without zero-point energy, spin–orbit coupling or a Hubbard U. VASP gives the energies, forces and stresses, and our own optimiser moves the atoms and the cell, with the stress corrected for the finite cutoff."}, "values": {"volume_Å3_per_atom": 57.8, "density_g_per_cm3": 3.95, "formation_energy_eV_per_atom": 0.0, "band_gap_eV": 0.0, "magnetic_order": "none"}, "structure": {"cell": {"a": 4.871}, "sites": [["Ba", "2a", 0, 0, 0]], "relaxed_in": "vdW-DF-cx", "starting_structure": "a measured one from the Crystallography Open Database", "before_relaxation": {"space_group": "Im-3m", "cell": {"a": 5.025}, "sites": [["Ba", "2a", 0, 0, 0]]}}, "measured": ["Measured at 300 K: a = 5.025 Å (Wyckoff, Crystal Structures, volume 1, 1963; COD 9008529). The relaxed volume is 8.9% smaller."], "notes_on_the_results": {"notes": ["Relaxed Ba: space group Im-3m, 1 atom in the primitive cell, 57.80 Å³ per atom, 3.95 g/cm³", "Neighbours: Ba has 14 Ba (8 at 4.22 and 6 at 4.87 Å).", "Formation energy: 0.000 eV per atom, from bcc Ba (space group Im-3m).", "Magnetism: no moments survive from a start with parallel spins.", "Band gap (vdW-DF-cx): none, so it is a metal. The density of states at the Fermi level, averaged over about 0.1 eV, is 1.21 per eV per atom."]}, "run_times": {"this_calculation": ["VASP, vdW-DF-cx single point (1 atom, 5×5×5 k-mesh, spin-polarised, light settings): 10 s on 16 vCPUs (AMD EPYC).", "The learned potential PET-OMat, finite-difference Hessian to precondition DFT's relaxation, 2 runs (1 atom): 9 to 10 s each on 4 vCPUs (AMD EPYC).", "VASP, vdW-DF-cx relaxation, 2 runs (1 atom): 29 s (9×9×9 k-mesh, 4 steps) and 45 s (13×13×13 k-mesh, 3 steps) on 16 vCPUs (AMD EPYC).", "VASP, vdW-DF-cx single point with band energies (1 atom, 10×10×10 k-mesh, bands at 96 k-points): 21 s on 16 vCPUs (Intel Xeon).", "Together these used 29 vCPU-minutes."]}}